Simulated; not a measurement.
{"step": "Ru(Me-amd)2(CO)2* → Ru(Me-amd)2(CO)* + CO*", "covered_by": "O*, 12 in the cell, or 7.5 a nm²", "abbreviations": {"Me-amd": "N,N'-dimethylacetamidinate, C4H9N2"}, "face": "Ru(0001)", "about": "Part of a network of reactions for the thermal atomic layer deposition of Ru on itself. The slab was cut from the crystal at rev-vdW-DF2's lattice (a = 2.711, c = 4.276 Å), and is 6.4 Å thick, with its lowest 50% of atoms held. In rev-vdW-DF2's tests of this slab with Cl, CO and an adatom, a finer k-mesh than the energies' moved an energy of adsorption by up to 0.01 eV (0.5%), a wider cell (where the site was the same) by 0.01 eV (0.6%), and more held layers by 0.07 eV (3.3%), where the percentages are of those energies' mean size.", "method": "Plane-wave PAW DFT in our DFT code. rev-vdW-DF2 made the structures and vibrations, from starts that learned potentials proposed, and r²SCAN+rVV10, optB88-vdW and RPBE are single points on those structures. optB88-vdW is close kin to rev-vdW-DF2, so their agreement shows little. RPBE has no dispersion, so it binds large fragments too weakly, to the slab and to each other. A star marks what is adsorbed. Energies are electronic, with no zero-point energy unless they say so. PET-MAD ran with D3 dispersion. The slab is Ru100, with its lowest 50 atoms held, in a cell of 1.59 nm² by 27.5 Å, with a dipole correction. Its k-mesh is 2×2 shifted for structures and 3×3 shifted for energies, which are extrapolated from a Gaussian smearing of 0.2 eV. Each energy had a search for lower electronic states. rev-vdW-DF2's also tested for a magnet, and the other methods have spin only where it found one. In a bond or a structure the slab's atoms are marked (s) and the layer's (l), and z is from the slab's highest atom under the layer alone. Atoms count as bonded within 1.22 times the sum of their covalent radii plus 0.1 Å, and hollows of different stacking aren't told apart. Wavenumbers are with the slab held still, so by the reduced mass the stretch of a bond to one of its atoms is too low, by up to about half where that atom is much the lighter. The layer is held still too, so the stretch of a heavy atom's bond to one of its light atoms can be several times too low. The layer's copies are spectators, and whatever the equation names is added to them. Every structure has that same count, which stay whole on the slab but are arranged anew, and its energy is taken against the layer alone, as its own search arranged it, which needn't be the lowest way. What is added can squeeze the spectators into the rest of a small cell, which can cost more than on a wide face at this coverage. Only a metal atom that is added, bare or in a complex, may bond to spectators, and not if one of its ligands is their like. Any other bond to one counts as another species, and so as another step. Whether such a layer would form, or last at a process's temperature, isn't tested here. Each reactant and product is at its lowest found, in a cell of its own with the whole layer. But Ru(Me-amd)2(CO)2* was sought by landing the free molecule, so a lower form may lie behind a barrier. A path may pass through such a form, and the values still count from the given one.", "the_layer_alone_in_rev-vdW-DF2": {"copies_by_their_bonds": {"O to 3 Ru": 12}}, "search": "The learned potential PET-MAD began 18 scans and 40 guesses with the bonds half made, tried tops in 64 further arrangements of the spectators, and refined the lowest. A further search put DFT's top on the clean face among the spectators. Another search began from a low pose of Ru(Me-amd)2(CO)2* that DFT had relaxed. DFT tried only the lowest few paths, and a lower one may exist. Moves between sites, of the spectators too, are taken to be faster than the step.", "known_errors": ["Against 15 barriers of small molecules on Ru, Rh, Ir and NiAl, derived from measurements (three are those of functionals that match molecular beams, one of them RPBE), the mean absolute error was 0.41 eV (46% of the mean size) in rev-vdW-DF2, 0.50 (55%) in r²SCAN+rVV10, 0.35 (39%) in optB88-vdW and 0.16 (18%) in RPBE. On average rev-vdW-DF2 put the 7 from the gas 0.56 eV (77%) too low, the 5 splittings on the surface 0.29 eV (31%) too low and the 3 recombinations 0.28 eV (22%) too high. In rev-vdW-DF2, 29 differences between them of over 0.2 eV (0.87 on average) were 58% off, and 86% had the right sign. So rev-vdW-DF2 missed our pass mark (0.2 eV and 25%, with differences under 50% off and 85% right in sign). RPBE met it. Trends between faces are barely tested. No measured case had a halogen, a precursor or a large ligand, or was on Mo or a silicide.", "In all 26 whole reactions that were checked against tabulated enthalpies (of metal halides, carbonyls and RuO₄), all four methods put the way from the gaseous precursor to the film too far uphill, by a mean 1.6 to 1.9 eV a molecule (47% to 57% of the mean size). Their spread doesn't show this error, and how it's shared among the steps is unknown.", "That check is of clean faces. Among spectators only two values were checked, water's binding among O on Ru and CO's barrier to burning among O on Rh (with 0.44 of a layer, against the measured 0.5), and the mean absolute error was 0.18 eV (20% of the mean size) in rev-vdW-DF2, 0.33 (37%) in r²SCAN+rVV10, 0.18 (21%) in optB88-vdW and 0.27 (30%) in RPBE. These are too few for a pass.", "A lower arrangement may exist. A fragment that is no step's reactant has seldom had such a start.", "Of 161 random states and tops on covered faces, a search twice as long from another seed found one lower by over 0.1 eV for 29 (18%), by 1.12 eV at most, and only a higher one for 25. It found one for 1 of the 2 that had none.", "In 14 random cases with no spin in the narrower cells, VASP's r²SCAN+rVV10 gave the saddles' heights over their two ends within 0.008 eV of this program's on average (1.0% of their mean size), and 0.04 eV at worst."], "outcome": "The top is a saddle that was converged on DFT's forces, with a negative curvature along its mode. DFT relaxations from its two sides gave the structures before and after it. Those could stop at 0.05 eV/Å, so either may be a shelf and no true minimum.", "top_above_the_reactants_eV": {"clean": {"rev-vdW-DF2": 0.25, "r²SCAN+rVV10": 0.33, "optB88-vdW": 0.25, "RPBE": 0.36}}, "top_above_the_free_molecule_eV": {"clean": {"rev-vdW-DF2": -4.47, "r²SCAN+rVV10": -5.19, "optB88-vdW": -4.36, "RPBE": -0.43}}, "entrance": "PET-MAD pressed the molecule through the layer onto the slab and lifted it off in several ways, and DFT relaxed only the highest point of the lowest one or two, with the height of its centre held and springs that keep its bonds from stretching far, which can raise it. A point whose layer then moved by over 0.8 Å is passed over, so the easiest way in may be lower. It lay 2.1 Å from the slab, and at -0.91 eV against the free molecule in rev-vdW-DF2. So no clear barrier over the gas was seen, but the potential may hide one further in.", "rates": {"about": "By transition-state theory, at kT/h over the highest in free energy of the top and the two sides, with no tunnelling, diffusion or count of equivalent paths. Where two fragments meet, a constant is per site, and is to be multiplied by both coverages. The adsorbate's atoms vibrate harmonically on a rigid slab, with imaginary modes and those under 50 cm⁻¹ raised to that, which understates the entropy of what is loosely bound. They leave out the layer's own vibrations and the entropy of its arrangements. The products apart have no energy here, so no rise to them is counted.", "°C": [200, 300, 400], "from_the_gas": {"about": "Of an ideal gas that is trapped at every collision, and then either leaves or takes this step, on 15 sites a nm². It assumes a free way to where the path begins, which may be a ready hole in the layer, so the real chance may be orders of magnitude lower.", "collisions_per_site_and_s_at_10_Pa": [4500.0, 4100.0, 3700.0], "log10_chance_per_collision_if_the_way_in_is_free": {"rev-vdW-DF2": [0.0, 0.0, 0.0], "r²SCAN+rVV10": [0.0, 0.0, 0.0], "optB88-vdW": [0.0, 0.0, 0.0], "RPBE": [-31.2, -28.0, -25.7], "range": [31.2, 28.0, 25.7], "range_without_RPBE": [0.0, 0.0, 0.0]}}}, "in_rev-vdW-DF2": {"apart": {"Ru(Me-amd)2(CO)2*": "Ru to 2 Ru; N to 1 Ru (×3); H to 1 Ru; N to 2 Ru; C to 1 Ru"}, "along_the_path": {"before": {"eV_against_the_top_on_the_structures_mesh": -0.45, "parting_Ru1–C34_Å": 2.0, "bonded": "Ru to 2 Ru; N to 1 Ru (×3); H to 1 Ru; N to 2 Ru; C to 1 Ru"}, "top": {"eV_against_the_top_on_the_structures_mesh": 0.0, "parting_Ru1–C34_Å": 2.76, "bonded": "Ru to 2 Ru; N to 1 Ru (×3); H to 1 Ru; N to 2 Ru; C to 2 Ru"}, "after": {"eV_against_the_top_on_the_structures_mesh": -0.32, "parting_Ru1–C34_Å": 3.73, "bonded": "Ru to 3 Ru; N to 1 Ru (×3); H to 1 Ru; N to 2 Ru; C to 2 Ru"}}, "at_the_top": {"bonds_to_the_slab_Å": {"Ru1–Ru(s)": [2.75, 2.81], "N6–Ru(s)": [2.13], "N12–Ru(s)": [2.18], "H18–Ru(s)": [1.91], "N21–Ru(s)": [2.14, 2.2], "N27–Ru(s)": [2.17], "C34–Ru(s)": [1.94, 2.4]}, "own_bonds_Å": {"C2–N6": 1.47, "N6–C7": 1.32, "C7–C8": 1.51, "Ru1–N12": 2.16, "C7–N12": 1.4, "N12–C13": 1.49, "C17–N21": 1.47, "Ru1–C22": 2.1, "N21–C22": 1.43, "C22–C23": 1.51, "Ru1–N27": 2.15, "C22–N27": 1.39, "N27–C28": 1.47, "Ru1–C32": 1.84, "C32–O33": 1.17, "C34–O35": 1.18}, "bader_charge_e": -0.58, "bader_charges_e": {"Ru1": 0.67, "C2": 0.3, "N6": -1.08, "C7": 0.92, "C8": 0.02, "N12": -1.03, "C13": 0.29, "C17": 0.29, "N21": -0.97, "C22": 0.64, "C23": 0.03, "N27": -1.0, "C28": 0.3, "C32": 0.85, "O33": -1.13, "C34": 0.74, "O35": -1.09}, "work_function_eV": {"the_layer_alone": 6.06, "with_it": 4.79}, "wavenumbers_cm-1": "218i 58 64 68 79 98 104 116 121 135 144 152 171 175 215 225 229 235 245 250 263 276 295 300 310 323 358 374 380 391 410 418 439 443 466 480 483 502 506 516 536 541 569 594 602 761 783 922 932 990 1002 1004 1005 1030 1070 1077 1081 1084 1086 1091 1101 1115 1134 1218 1266 1305 1308 1350 1357 1365 1392 1393 1401 1408 1418 1420 1432 1435 1441 1443 1454 1461 1472 1486 1548 1831 1908 2580 2926 2938 2940 2948 2959 2962 2994 3010 3017 3019 3021 3031 3048 3059 3084 3107 3112", "to_the_nearest_spectators_Å": ["H30–O(l) 2.01", "H16–O(l) 2.34", "H14–O(l) 2.41"]}}, "notes": ["In RPBE the reactant lies above the free molecule at this structure, so barriers and rates from that state mean little there."], "run_times": ["a search for a fragment's layers with the learned potential PET-MAD (137 atoms): 3,325 s on 16 vCPUs (AMD EPYC).", "anneals by molecular dynamics, and relaxations with a learned potential, and not DFT (112 atoms): 113 s on one shared H100.", "relaxations with a learned potential, and not DFT (112 atoms): 1 s on one shared H100.", "rev-vdW-DF2 relaxation of a slab in our DFT code, 4 runs (112 atoms): 83 to 99 s each on 16 vCPUs (AMD EPYC).", "rev-vdW-DF2 single point on a slab in our DFT code, with a search for lower electronic states, 3 runs (112 atoms): 66 to 700 s each on 16 vCPUs (AMD EPYC).", "a search for a fragment's poses with the learned potential PET-MAD (135 atoms): 962 s on 16 vCPUs (AMD EPYC).", "a search for a step's saddles with the learned potential PET-MAD, 4 runs (135 to 147 atoms): 485 to 2,473 s each on 16 vCPUs (AMD EPYC, Intel Xeon).", "a search for a fragment's poses among spectators with the learned potential PET-MAD (147 atoms): 2,146 s on 16 vCPUs (Intel Xeon).", "rev-vdW-DF2 search for a saddle and its ends in our DFT code, with the learned potential PET-MAD choosing the steps, 2 runs (147 atoms): 4,619 to 6,098 s each on 16 vCPUs (Intel Xeon).", "r²SCAN+rVV10 single point on a slab in our DFT code, with a search for lower electronic states, 2 runs (112 to 147 atoms): 411 to 534 s each on 16 vCPUs (AMD EPYC).", "optB88-vdW single point on a slab in our DFT code, with a search for lower electronic states, 2 runs (112 to 147 atoms): 93 to 292 s each on 16 vCPUs (AMD EPYC, Intel Xeon).", "RPBE single point on a slab in our DFT code, with a search for lower electronic states, 2 runs (112 to 147 atoms): 111 to 419 s each on 16 vCPUs (AMD EPYC, Intel Xeon).", "a run of our DFT code that needed more memory (147 atoms): 415 s on 16 vCPUs (AMD EPYC).", "rev-vdW-DF2 single point on a slab in our DFT code, with a search for lower electronic states (147 atoms): 1,262 s on 32 vCPUs (Intel Xeon).", "rev-vdW-DF2 force constants of an adsorbate by finite differences in our DFT code, 6 runs (147 atoms): 1,905 to 4,556 s each on 16 vCPUs (AMD EPYC, Intel Xeon)."]}